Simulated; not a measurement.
{"formula": "LiNi(CO3)(SO4)", "space_group": "P2_1", "property": "magnetic ground state among collinear orders", "method": {"name": "r²SCAN+U (U = 2.4 eV on Ni)", "program": "dft", "known_error": "On oxides and halides with a U in our tests, it told rightly whether a magnet has a net moment or is an antiferromagnet in 158 of 184, missed measured ordered moments by 0.3 μB on average, and gave an order to 10 of 11 that really have none. Its competing phases and elements may have used any of our builds. Put on one zero, their energies agreed within 0.13 meV per atom in nine of ten, but about one magnetic run in fifty ended in another state."}, "notes": ["The moments are spins alone, and a site's is that within a sphere whose radius is about 0.4 of its atom's shortest bond.", "A label such as O1 counts that element's sites, in the structure's order.", "In our tests on oxides of divalent Mn or Ni, the gap in r²SCAN with a U was mostly too narrow, by up to 1.8 eV."], "caution": "Some of these results are doubtful; see the notes after them.", "structure": {"cell": {"a": 4.931, "b": 6.433, "c": 8.358, "beta": 93.5}, "sites": [["Li", "2a", 0.2188, 0, 0.2763], ["Ni", "2a", 0.2159, 0.2608, 0.8433], ["C", "2a", 0.2835, 0.2567, 0.5641], ["S", "2a", 0.2727, 0.7654, 0.9168], ["O", "2a", 0.0479, 0.269, 0.625], ["O", "2a", 0.1517, 0.7783, 0.0751], ["O", "2a", 0.1697, 0.5812, 0.8275], ["O", "2a", 0.2082, 0.9474, 0.8184], ["O", "2a", 0.3178, 0.2228, 0.4223], ["O", "2a", 0.427, 0.2427, 0.05], ["O", "2a", 0.4775, 0.2772, 0.6754]], "relaxed_in": "r²SCAN+U (U = 2.4 eV on Ni)", "starting_structure": "a calculated one from the Alexandria database"}, "values": {"magnetic_order": "antiferromagnetic", "kind_of_order_is_decided_in_this_method": true, "net_moment_μB_per_formula_unit": 0.0, "site_moments_μB": {"Ni": [1.43, -1.43], "O1": [0.15, -0.15], "O5": [0.1, -0.1], "O7": [0.14, -0.14]}, "list_of_orders": [{"order": "the ground state's order (spins opposed in half of the Ni–Ni pairs at 4.74 Å, half at 4.92 Å, none at 4.93 Å and half at 6.81 Å)", "energy_meV_per_magnetic_atom": -8.2}, {"order": "spins opposed in half of the Ni–Ni pairs at 4.74 Å, half at 4.92 Å, all at 4.93 Å and half at 6.81 Å", "energy_meV_per_magnetic_atom": -4.5}, {"order": "spins opposed in all of the Ni–Ni pairs at 4.74 Å, all at 4.92 Å, none at 4.93 Å and none at 6.81 Å", "energy_meV_per_magnetic_atom": -0.3}, {"order": "spins opposed in all of the Ni–Ni pairs at 4.74 Å, all at 4.92 Å, none at 4.93 Å and all at 6.81 Å", "energy_meV_per_magnetic_atom": -0.2}, {"order": "parallel spins", "energy_meV_per_magnetic_atom": 0}]}, "ground_state": {"method": "r²SCAN+U", "program": "dft", "energy_above_hull_meV_per_atom": 106}, "notes_on_the_results": {"notes": ["By their coarse meshes of k-points, the list's energies can be several meV off.", "Spins are opposed in half of the Ni–Ni pairs at 4.74 Å and in half at 4.92 Å. The spins form (011) layers 0.9 to 4.1 Å apart, two up and two down.", "This is the lowest state found from 11 collinear starts. The list's distances and energies, per Ni, are from rougher runs with fewer k-points, on the structure relaxed from parallel spins. With the full k-points, and relaxed only where that promised a gain, this state lies 8.1 meV per Ni below parallel spins. Relaxing this order promised next to no gain, so its structure is the one to which the parallel start relaxed. The list leaves out further states, from +0.2 up.", "A run that starts from free atoms' orbitals, with high parallel spins, ends instead in a metal. That lies 50 meV per atom above the lowest state that a search of the orbitals finds, with both on a starting guess that a learned potential had relaxed and DFT hadn't."]}}